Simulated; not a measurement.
{"formula": "Mg6PdPt2", "space_group": "P-3m1", "property": "orbital make-up of the electronic states", "method": {"name": "r²SCAN, with Löwdin's projections of the states", "program": "our DFT code", "known_error": "In our tests on 61 crystals, our DFT code and VASP agreed within 0.05 eV on a centre and 1 point on a share nine times in ten, but another choice of orbitals often changes a share by 10 to 60% of itself, and typically moves a centre by 0.1 eV, or by 0.3 for an early metal's d and 0.7 for a metal's p."}, "notes": ["Our DFT code projects the states on free atoms' orbitals, made orthogonal by Löwdin's method, and our own script averages over energy, so counts and shares are approximate.", "A shell's centre is the mean energy of the middle 80% of its filled states, over all its element's atoms, and its marks are the means around their 10% and 90% points. Its count includes its share of the bonds, so a formally empty shell has one too.", "Energies are from the Fermi level, and states are counted down to −12 eV. A shell may have gaps between its marks, so its centre is a mean and needn't be a level. Weight in a distant band can pull a mark far out, and the centre too.", "Densities of states are of both spins, and are converged to about 5%, except beside narrow peaks and in dips. Those at the Fermi level are averaged over about 0.1 eV, so beside a steep edge they take in its tail.", "These states are calculated without spin–orbit coupling, which would split Pt 5d."], "caution": "Some of these results are doubtful; see the notes after them.", "values": {"filled_shells": {"Pd 4d": {"electrons_per_atom": 9.7, "centre_eV": -3.26, "lower_mark_eV": -4.4, "upper_mark_eV": -2.3}, "Pt 5d": {"electrons_per_atom": 9.5, "centre_eV": -3.38, "lower_mark_eV": -4.4, "upper_mark_eV": -2.3}}, "states_at_the_fermi_level_per_eV_per_atom": 0.34, "mean_states_per_eV_per_atom_in_ranges_from_the_fermi_level": {"−1.5 to 0 eV": 0.3, "−0.3 to 0 eV": 0.36, "0 to 0.3 eV": 0.34, "0 to 1.5 eV": 0.28}, "shares_at_the_fermi_level_percent": {"Pt 5d": 13, "Pd 4d": 5, "the rest": 82}, "states_at_the_fermi_level_per_eV_per_atom_of_its_element": {"Pd 4d": 0.16, "Pt 5d": 0.2}}, "structure": {"cell": {"a": 4.574, "c": 8.51}, "sites": [["Mg", "2c", 0, 0, 0.2996], ["Mg", "2d", "1/3", "2/3", 0.0886], ["Mg", "2d", "1/3", "2/3", 0.4344], ["Pd", "1a", 0, 0, 0], ["Pt", "2d", "1/3", "2/3", 0.7536]], "relaxed_in": "r²SCAN", "starting_structure": "a calculated one from the Alexandria database"}, "ground_state": {"method": "r²SCAN", "program": "our DFT code", "energy_above_hull_meV_per_atom": 59, "magnetic_order": "none"}, "notes_on_the_results": {"notes": ["Within 1.5 eV of the Fermi level the density of states, per eV and atom and averaged over about 0.1 eV, is highest (0.40) at −0.30 eV. Within 1.5 eV of the Fermi level it is lowest (0.22) at −0.70 eV.", "The rest of the states lies in shells that aren't named, such as most elements' outer s, or in no orbital, as between the atoms. At the Fermi level it is so large that the named shells are a poor description. Most metals' empty p shells aren't projected on, so their neighbours' counts and shares take in part of that weight."]}, "run_times": {"this_property": ["Our DFT code, r²SCAN single point with density of states (9 atoms, 324 k-points, 2,312-point k-mesh for the density of states): 14 s on 16 vCPUs (AMD EPYC)."]}}